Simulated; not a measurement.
{"formula": "C12N2F10", "space_group": "C2/c", "property": "relaxed structure and formation energy", "method": {"name": "r²SCAN+rVV10", "program": "dft", "known_error": "On crystals of molecules or chains in our tests, it missed measured formation enthalpies by 0.07 eV per atom and volumes by 3% on average; but in 131 F-rich crystals, r²SCAN+rVV10, mostly without a U, made every volume smaller than the measured one, by 6% on average. Its competing phases and elements may have used any of our builds. Put on one zero, their energies agreed within 0.13 meV per atom in nine of ten, but about one magnetic run in fifty ended in another state."}, "notes": ["A learned potential took the relaxation's first steps, and DFT finished it. No distortion of lower symmetry was looked for, except any that an order of spins or orbitals brings, so the crystal may be unstable against one.", "The hull is built from a list of measured and predicted phases of these elements, in the same method. Most of those were relaxed by a learned potential and then loosely by DFT, which in a few left the potential's cell as it was.", "The cohesive energy is relative to free atoms, and not to free molecules.", "A label such as C1 counts that element's sites, in the structure's order.", "The formation energy is relative to graphite, N₂ molecules and F₂ molecules.", "Our list of phases has no other structure of this formula, so none was compared.", "In a crystal of molecules, the gap in r²SCAN+rVV10 was typically 35 to 45% narrower than by G₀W₀ in our tests."], "structure": {"cell": {"a": 16.554, "b": 7.458, "c": 8.677, "beta": 97.1}, "sites": [["C", "8f", 0.0777, 0.2181, 0.3687], ["C", "8f", 0.0957, 0.3903, 0.3228], ["C", "8f", 0.1093, 0.071, 0.2983], ["C", "8f", 0.1464, 0.4135, 0.2094], ["C", "8f", 0.1604, 0.0955, 0.1856], ["C", "8f", 0.1813, 0.2681, 0.1382], ["N", "8f", 0.2326, 0.3149, 0.0297], ["F", "8f", 0.0301, 0.1937, 0.4788], ["F", "8f", 0.0634, 0.4695, 0.8872], ["F", "8f", 0.0902, 0.0934, 0.8404], ["F", "8f", 0.163, 0.4199, 0.6696], ["F", "8f", 0.1885, 0.0514, 0.6241]], "relaxed_in": "r²SCAN+rVV10", "before_relaxation": {"source": "a measured one from the Crystallography Open Database", "space_group": "C2/c", "cell": {"a": 17.371, "b": 7.621, "c": 8.862, "beta": 94.03}, "sites": [["C", "8f", 0.0795, 0.2228, 0.3642], ["C", "8f", 0.098, 0.3894, 0.3197], ["C", "8f", 0.1102, 0.0788, 0.2968], ["C", "8f", 0.1488, 0.4109, 0.208], ["C", "8f", 0.1612, 0.1013, 0.1855], ["C", "8f", 0.182, 0.2683, 0.1389], ["N", "8f", 0.2334, 0.3122, 0.0279], ["F", "8f", 0.031, 0.2009, 0.4724], ["F", "8f", 0.0673, 0.4713, 0.8834], ["F", "8f", 0.0911, 0.0818, 0.8393], ["F", "8f", 0.1663, 0.4266, 0.6676], ["F", "8f", 0.1888, 0.0439, 0.6251]]}}, "values": {"formation_energy_eV_per_atom": -0.681, "energy_above_hull_meV_per_atom": 383, "cohesive_energy_eV_per_atom": 5.31, "band_gap_eV": 2.02, "gap_is_direct": false, "least_direct_gap_eV": 2.05, "density_g_per_cm3": 2.26, "volume_Å3_per_atom": 11.07, "magnetic_order": "none", "dimensions_of_bonding": 0, "is_polar": false, "nearest_neighbours_Å": {"N–N": 1.27, "C–F": 1.32, "C–N": 1.39}, "neighbours": {"C1, C2, C3, C4 and C5": "1 F at 1.32 to 1.33 Å and 2 C at 1.38 to 1.41 Å", "C6": "1 N at 1.39 Å and 2 C at 1.41 Å", "N": "1 N at 1.27 Å and 1 C at 1.39 Å (N–N–C 115°)", "F1, F2, F3, F4 and F5": "1 C at 1.32 to 1.33 Å"}, "lowest_mixture_of_other_formulas": [{"formula": "CF4", "space_group": "C2/c", "share_of_atoms": 0.521, "formation_energy_eV_per_atom": -2.036, "structure_is_from": "the Materials Project"}, {"formula": "C", "share_of_atoms": 0.396}, {"formula": "N2", "space_group": "P4_2/mnm", "share_of_atoms": 0.083, "formation_energy_eV_per_atom": -0.047, "structure_is_from": "the Materials Project"}], "energy_above_that_mixture_meV_per_atom": 383}, "measured": ["Measured at 298 K: a = 17.371 Å, b = 7.621 Å, c = 8.862 Å and β = 94.03° (Chinnakali et al., Acta Crystallographica C, 1993; COD 2001917). The relaxed volume is 9.2% smaller. In the measured cell, the relaxed fractional coordinates put every atom within 0.09 Å of its measured place. One N atom's nearest N in the measured crystal lies at 1.23 Å, and in the relaxed one those two lie 1.27 Å apart. Either the calculation or the measurement may be at fault, since published coordinates are often much less sure than the cell.", "Measured: volume 12.19 Å³/atom (298 K, diffraction)."], "notes_on_the_results": {"notes": ["Its volume ends 9% smaller than in the measured structure from which it began. The calculation leaves out thermal and zero-point expansion.", "The strongest bonds, judged by their lengths, form separate C₁₂N₂F₁₀ groups, and the shortest contact between those is F–F at 2.78 Å.", "No moments survive from a start with parallel spins.", "The band gap is indirect, from a point near k = (0, 0.5, 0) to the zone-boundary point k = (1, 0, 0). The least direct gap lies at the zone-boundary point k = (1, 0, 0). Here k is in the reciprocal axes of the conventional cell."]}, "run_times": {"relaxation_and_ground_state": ["The learned potential PET-MAD, first guess at the structure, which DFT may not use (48 atoms): 23 s on 4 vCPUs (Intel Xeon).", "r²SCAN+rVV10 single point (48 atoms, 18 k-points, spin-polarised): 27 s on 4 vCPUs (Intel Xeon 6975P-C).", "r²SCAN+rVV10 relaxation (48 atoms, 18 k-points, 10 steps): 97 s on 4 vCPUs (Intel Xeon).", "r²SCAN+rVV10 relaxation, 2 runs (48 atoms, 2 steps): 8 s (18 k-points) and 15 s (90 k-points) on 16 vCPUs (AMD EPYC).", "r²SCAN+rVV10 single point with band energies (48 atoms, 18 k-points, bands at 66 k-points): 12 s on 16 vCPUs (AMD EPYC).", "r²SCAN+rVV10 single point with band energies (48 atoms, 18 k-points, bands at 29 k-points): 22 s on 4 vCPUs (Intel Xeon 6975P-C).", "Together these used 21 vCPU-minutes."]}}